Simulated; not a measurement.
{"formula": "NiO", "space_group": "Fm-3m", "property": "the elastic constants, and the bulk, shear and Young's moduli", "method": {"name": "small strains, starting from the crystal as relaxed in vdW-DF-cx", "program": "VASP 6.6.1", "run_in": "vdW-DF-cx", "as_run": ["VASP strained the relaxed crystal, in vdW-DF-cx."], "in_general": "The cell is strained slightly along each independent direction, its atoms are relaxed, and the elastic constants are read from the stresses, in the ground state's own method and magnetic order. The moduli are Hill's means for a dense polycrystal at 0 K. They say how a perfect crystal gives at first, and nothing of when it yields or breaks. Our DFT code, VASP or ABINIT gives the forces and stresses, and our own scripts fit the constants to them. Outside our DFT code they also relax the atoms, and they correct VASP's stress for its cutoff."}, "notes": ["VASP strained the relaxed crystal, in vdW-DF-cx."], "structure": {"cell": {"a": 4.137}, "sites": [["Ni", "4a", 0, 0, 0], ["O", "4b", 0.5, 0.5, 0.5]], "relaxed_in": "vdW-DF-cx", "starting_structure": "a measured one from the Crystallography Open Database"}, "values": {"bulk_modulus_in_GPa": 215, "shear_modulus_in_GPa": 78, "Young's_modulus_in_GPa": 208}, "notes_on_the_results": {"notes": ["Elastic constants in GPa (atoms relaxed under strains of about 1%, averaged over magnetic domains): C₁₁ = 388, C₁₂ = 129, C₄₄ = 54.1.", "A polycrystal, by Hill's mean: bulk modulus 215 GPa, shear modulus 77.5 GPa, Young's modulus 208 GPa, Poisson's ratio 0.34."]}, "run_times": {"this_calculation": ["The learned potential PET-OMat, finite-difference Hessian to precondition DFT's relaxation, 5 runs (4 atoms): 1 s each on 4 vCPUs (AMD EPYC), summing to 5 s.", "VASP, vdW-DF-cx relaxation in a fixed cell for the elastic constants, 5 runs (4 atoms, 1,372 k-points, spin-polarised, 1 step): 79 s to 3.3 min each on 16 vCPUs, summing to 12 min.", "Together these used 3.2 vCPU-hours."]}}